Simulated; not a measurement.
{"step": "NH2* + O* → NH* + OH*", "face": "ScSi(010)", "about": "Part of a network of reactions for the thermal atomic layer deposition of ScSi on itself. The slab was cut from the crystal at rev-vdW-DF2's lattice (a = 3.975, b = 9.870, c = 3.658 Å), and is 7.6 Å thick, with its lowest 50% of atoms held and Sc and Si outermost. In rev-vdW-DF2 it had the lowest surface energy of 26 endings of 9 low-index faces that aren't polar, each in its smallest cell, at chemical potentials midway between those of the film's equilibria with its two neighbouring solids. In rev-vdW-DF2's tests of this slab with Cl, CO and an adatom, a finer k-mesh than the energies' moved an energy of adsorption by up to 0.01 eV (0.6%), a wider cell (where the site was the same) by 0.007 eV (0.3%), and more held layers by 0.02 eV (1.1%), where the percentages are of those energies' mean size. Its low work function can bring the program's warning of density in the vacuum, but 7.5 Å more vacuum moved the energies of HN(CH₃)₂, CH₃ and Br by at most 0.001 eV (0.1% of their binding).", "method": "Plane-wave PAW DFT in our DFT code. rev-vdW-DF2 made the structures and vibrations, from starts that learned potentials proposed, and r²SCAN+rVV10, optB88-vdW and RPBE are single points on those structures. optB88-vdW is close kin to rev-vdW-DF2, so their agreement shows little, and RPBE has no dispersion, so it binds large fragments too weakly. A star marks what is adsorbed. Each fragment is alone in its cell on a clean face, where a film that grows is crowded and rough. Energies are electronic, with no zero-point energy unless they say so. The slab is Sc32Si32, with its lowest 32 atoms held, in a cell of 1.16 nm² by 22.5 Å, with a dipole correction. Its k-mesh is 2×2 shifted for structures and 3×3 for energies, which are extrapolated from a Gaussian smearing of 0.2 eV. Each energy had a search for lower electronic states. rev-vdW-DF2's also tested for a magnet, and the other methods have spin only where it found one. Wavenumbers are with the slab held still, so by the reduced mass the stretch of a bond to one of its atoms is too low, by up to about half where that atom is much the lighter. Reactants and products are each at their lowest found, and apart, from runs that aren't among those timed here. Atoms count as bonded within 1.22 times the sum of their covalent radii plus 0.1 Å, and hollows of different stacking aren't told apart.", "search": "The learned potential PET-MAD began 18 scans and 40 guesses with the bonds half made, and refined the lowest, which it also tried at 24 other places. Another learned potential climbed from 32 copies of the lowest tops. DFT tried 2 of the lowest paths, and a lower one may exist. Moves between sites and conformers are taken to be faster than the step. One calculator jumped between all these structures, which is the likely cause of any warning on its trajectory's energy.", "known_errors": ["Against 15 barriers of small molecules on Ru, Rh, Ir and NiAl, derived from measurements (three are those of functionals that match molecular beams, one of them RPBE), the mean absolute error was 0.41 eV (46% of the mean size) in rev-vdW-DF2, 0.50 (55%) in r²SCAN+rVV10, 0.35 (39%) in optB88-vdW and 0.16 (18%) in RPBE. On average rev-vdW-DF2 put the 7 from the gas 0.56 eV (77%) too low, the 5 splittings on the surface 0.29 eV (31%) too low and the 3 recombinations 0.28 eV (22%) too high. In rev-vdW-DF2, 29 differences between them of over 0.2 eV (0.87 on average) were 58% off, and 86% had the right sign. So rev-vdW-DF2 missed our pass mark (0.2 eV and 25%, with differences under 50% off and 85% right in sign). RPBE met it. Trends between faces are barely tested. No measured case had a halogen, a precursor or a large ligand, or was on Mo or a silicide.", "A random 162 steps were searched again on PET-MAD alone, about three times as hard and from another seed. In rev-vdW-DF2 its top was over 0.1 eV lower (about 14% of a typical barrier) in 24, and that much higher in 11. Only 10 of the lower ones were converged saddles that lead to the products, and those were at most 0.5 eV lower.", "As a test of the program alone, VASP made r²SCAN+rVV10 single points on the same structures for 1099 steps of smaller fragments without spin. Its barriers differed from our DFT code's by a mean 0.004 eV (0.6% of their mean size), and by at most 0.03."], "outcome": "The top is a saddle that was converged on DFT's forces, with a negative curvature along its mode. DFT relaxations from its two sides gave the structures before and after it. Those could stop at 0.05 eV/Å, so either may be a shelf and no true minimum.", "top_above_the_reactants_eV": {"rev-vdW-DF2": 1.14, "r²SCAN+rVV10": 1.21, "optB88-vdW": 1.17, "RPBE": 1.25, "range": "0.11 eV, 9% of their mean size (0.07 eV without RPBE)"}, "reaction_energy_eV": {"rev-vdW-DF2": 0.69, "r²SCAN+rVV10": 0.7, "optB88-vdW": 0.76, "RPBE": 0.82, "range": "0.13 eV, 18% of their mean size (0.07 eV without RPBE)", "signs": "agree"}, "rates": {"about": "By transition-state theory, at kT/h over the highest in free energy of the top and the two sides, with no tunnelling, diffusion or count of equivalent paths. Where two fragments meet, a constant is per site, and is to be multiplied by both coverages. The adsorbate's atoms vibrate harmonically on a rigid slab, with imaginary modes and those under 50 cm⁻¹ raised to that, which understates the entropy of what is loosely bound.", "°C": [200, 300, 400], "forward": {"rev-vdW-DF2_zero_point_change_to_the_top_eV": -0.16, "rev-vdW-DF2_prefactor_over_the_top_at_300_°C_per_s": "4.2e+12", "log10_rate_constant_per_s": {"rev-vdW-DF2": [2.1, 4.0, 5.3], "r²SCAN+rVV10": [1.4, 3.4, 4.8], "optB88-vdW": [1.8, 3.7, 5.1], "RPBE": [1.0, 3.1, 4.5], "range": [1.1, 0.9, 0.8], "range_without_RPBE": [0.7, 0.6, 0.5]}}, "backward": {"rev-vdW-DF2_zero_point_change_to_the_top_eV": -0.14, "rev-vdW-DF2_prefactor_over_the_top_at_300_°C_per_s": "4.8e+12", "log10_rate_constant_per_s": {"rev-vdW-DF2": [9.3, 9.9, 10.3], "r²SCAN+rVV10": [8.7, 9.4, 9.9], "optB88-vdW": [9.8, 10.3, 10.7], "RPBE": [9.6, 10.1, 10.5], "range": [1.1, 0.9, 0.8], "range_without_RPBE": [1.1, 0.9, 0.8]}}}, "in_rev-vdW-DF2": {"apart": {"NH2*": "N to 2 Sc", "O*": "O to 2 Sc", "NH*": "N to 2 Sc and 1 Si", "OH*": "O to 2 Sc"}, "along_the_path": {"before": {"eV_against_the_top_on_the_structures_mesh": -1.18, "parting_N1–H3_Å": 1.03, "forming_H3–O4_Å": 3.09, "bonded": "N to 2 Sc; O to 2 Sc"}, "top": {"eV_against_the_top_on_the_structures_mesh": 0.0, "parting_N1–H3_Å": 1.46, "forming_H3–O4_Å": 1.18, "bonded": "N to 2 Sc; O to 2 Sc"}, "after": {"eV_against_the_top_on_the_structures_mesh": -0.28, "parting_N1–H3_Å": 2.71, "forming_H3–O4_Å": 0.98, "bonded": "N to 2 Sc; O to 2 Sc"}}, "at_the_top": {"bonds_to_the_slab_Å": {"N1–Sc(s)": [2.15, 2.15], "O4–Sc(s)": [2.08, 2.08]}, "own_bonds_Å": {"N1–H2": 1.04, "H3–O4": 1.18}, "bader_charge_e": -1.92, "bader_charges_e": {"N1": -1.46, "H2": 0.28, "H3": 0.53, "O4": -1.27}, "work_function_eV": {"clean": 2.93, "with_it": 3.35}, "d_band_centre_of_the_bonded_atoms_when_clean_eV": 1.38, "largest_move_of_a_slab_atom_Å": 0.42, "wavenumbers_cm-1": "1175i 216 280 297 395 444 581 586 625 1208 1379 3234", "structure_Å": "N1 0.00 0.00 1.61; H2 -0.32 0.29 2.55; H3 1.08 -0.99 1.70; O4 1.94 -1.78 1.54; Sc(s) -1.51 -0.74 0.27; Sc(s) 0.61 1.57 0.27; Sc(s) 3.38 -1.00 0.26; Sc(s) 1.28 -3.28 0.26"}}, "run_times": ["a search for a fragment's poses with the learned potential PET-MAD (67 atoms): 62 s on 16 vCPUs (AMD EPYC).", "a search for a step's saddles with the learned potential PET-MAD (68 atoms): 489 s on 16 vCPUs (AMD EPYC).", "rev-vdW-DF2 search for a saddle and its ends in our DFT code, with the learned potential PET-MAD choosing the steps (68 atoms): 462 s on 16 vCPUs (AMD EPYC).", "rev-vdW-DF2 relaxation of a slab in our DFT code (64 atoms): 66 s on 16 vCPUs (Intel Xeon).", "rev-vdW-DF2 single point on a slab in our DFT code, with a search for lower electronic states, 3 runs (64 to 68 atoms): 38 to 423 s each on 16 vCPUs (AMD EPYC, Intel Xeon).", "r²SCAN+rVV10 single point on a slab in our DFT code, with a search for lower electronic states, 2 runs (64 to 68 atoms): 235 to 267 s each on 16 vCPUs (Intel Xeon).", "optB88-vdW single point on a slab in our DFT code, with a search for lower electronic states, 2 runs (64 to 68 atoms): 44 to 47 s each on 16 vCPUs (AMD EPYC).", "RPBE single point on a slab in our DFT code, with a search for lower electronic states, 2 runs (64 to 68 atoms): 23 to 60 s each on 16 vCPUs (AMD EPYC, Intel Xeon).", "searches for saddles and their ends with a learned potential, and not DFT (68 atoms): 27 s on one shared H100.", "rev-vdW-DF2 force constants of an adsorbate by finite differences in our DFT code (68 atoms): 204 s on 16 vCPUs (AMD EPYC)."]}